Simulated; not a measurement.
{"formula": "FeVCl6", "space_group": "C2/c", "property": "magnetic ground state among collinear orders", "method": {"name": "r²SCAN+U+rVV10 (U = 2.5 eV on Fe and 1 eV on V)", "program": "dft", "known_error": "On oxides and halides with a U in our tests, it told rightly whether a magnet has a net moment or is an antiferromagnet in 158 of 184, missed measured ordered moments by 0.3 μB on average, and gave an order to 10 of 11 that really have none. Its competing phases and elements may have used any of our builds. Put on one zero, their energies agreed within 0.13 meV per atom in nine of ten, but about one magnetic run in fifty ended in another state."}, "notes": ["The moments are spins alone, and a site's is that within a sphere whose radius is about 0.4 of its atom's shortest bond.", "A label such as Cl3 counts that element's sites, in the structure's order.", "The crystal's structure is within 0.1 Å of space group P-31c.", "In our tests on five chlorides and bromides, the gap in r²SCAN with a U was up to 1.5 eV too narrow.", "With a U, an order of the d orbitals can distort a crystal far more than it really does."], "caution": "Some of these results are doubtful; see the notes after them.", "structure": {"cell": {"a": 6.077, "b": 10.506, "c": 11.591, "beta": 90.44}, "sites": [["Fe", "4e", 0, 0.0012, 0.25], ["V", "4e", 0, 0.3351, 0.25], ["Cl", "8f", 0.1413, 0.1677, 0.3689], ["Cl", "8f", 0.1772, 0.4889, 0.3675], ["Cl", "8f", 0.1782, 0.1561, 0.8669]], "relaxed_in": "r²SCAN+U+rVV10 (U = 2.5 eV on Fe and 1 eV on V)", "starting_structure": "a calculated one, made by putting other elements into a structure from the Materials Project or the Crystallography Open Database and relaxing it with the learned potential PET-OMat"}, "values": {"magnetic_order": "antiferromagnetic", "kind_of_order_is_decided_in_this_method": true, "net_moment_μB_per_formula_unit": 0.0, "site_moments_μB": {"Fe": [4.04, -4.04], "V": [1.73, -1.73], "Cl3": [0.11, -0.11], "Cl2": [0.11, -0.11], "Cl1": [0.11, -0.11]}, "list_of_orders": [{"order": "the ground state's order (spins opposed in all of the Fe–V pairs at 3.51 Å and all of the Fe–Fe pairs at 5.80 Å)", "energy_meV_per_magnetic_atom": -22}, {"order": "spins opposed in all of the Fe–V pairs at 3.51 Å and half of the Fe–Fe pairs at 5.80 Å", "energy_meV_per_magnetic_atom": -22}, {"order": "Fe opposed to V (spins opposed in all of the Fe–V pairs at 3.51 Å and none of the Fe–Fe pairs at 5.80 Å)", "energy_meV_per_magnetic_atom": -22}, {"order": "parallel spins", "energy_meV_per_magnetic_atom": 0}]}, "ground_state": {"method": "r²SCAN+U+rVV10", "program": "dft", "energy_above_hull_meV_per_atom": 0}, "notes_on_the_results": {"notes": ["By their coarse meshes of k-points, the list's energies can be several meV off.", "The crystal's relaxation began in space group P-31c with 16 atoms in the primitive cell, and didn't keep that symmetry.", "Spins are opposed in all of the Fe–V pairs at 3.51 Å.", "This is the lowest state found from 28 collinear starts. The list's distances and energies, per Fe or V atom, are from rougher runs with fewer k-points, on the structure relaxed from parallel spins. With the two compared states relaxed and with the full k-points, this state lies 22 meV per Fe or V atom below parallel spins. The list leaves out further states, from −17.4 up.", "The electrons with a U may settle in several states, and this is the lowest that a search found in this cell. The orbitals with a U have less symmetry than the starting structure, and the atoms were free to follow. A run that starts from free atoms' orbitals, with high parallel spins, ends instead in a metal. That lies 45 meV per atom above the lowest state that a search of the orbitals finds, with both on a starting guess that a learned potential had relaxed and DFT hadn't."]}}